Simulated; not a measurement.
{"formula": "Cs2AgGaF6", "space_group": "Fm-3m", "property": "band gap", "method": {"name": "HSE06, without phonons or spin–orbit coupling, but for the values that name the coupling", "program": "dft"}, "structure": {"cell": {"a": 8.794}, "sites": [["Cs", "8c", 0.25, 0.25, 0.25], ["Ag", "4a", 0, 0, 0], ["Ga", "4b", 0.5, 0.5, 0.5], ["F", "24e", 0.2828, 0, 0]], "relaxed_in": "r²SCAN", "starting_structure": "a calculated one from the Materials Project"}, "values": {"band_gap_eV": 4.88, "gap_type": "direct", "valence_top_at": "Γ", "conduction_bottom_at": "Γ", "least_direct_gap_eV": 4.88, "band_gap_with_spin_orbit_eV": 4.82}, "ground_state": {"method": "r²SCAN", "program": "dft", "energy_above_hull_meV_per_atom": 0, "band_gap_eV": 3.42, "magnetic_order": "none"}, "notes_on_the_results": {"notes": ["The valence bands are as high at X, to within 0.01 eV.", "The gap with spin–orbit coupling is HSE06's, less the 0.06 eV that the coupling takes from the gap in r²SCAN on this structure."], "on_the_method": {"known_error": "In our tests on ten ionic halides to which it gave 4 to 6 eV, HSE06 was 1.1 to 2.6 eV narrower than the measured band gap."}}, "run_times": {"this_property": ["HSE06 single point with band energies (10 atoms, 3×3×3 k-mesh, bands at 3 k-points): 9 s on 16 vCPUs (Intel Xeon).", "r²SCAN+SOC single point with band energies (10 atoms, 4×4×4 k-mesh, with a search for the band edges over many further k-points): 4 s on 16 vCPUs (AMD EPYC).", "Together these used 3.5 vCPU-minutes.", "Of these, the runs added for a study of the band edges with spin–orbit coupling (methods run: r²SCAN+SOC) used 64 vCPU-seconds.", "A calculation may also rest on runs that weren't added for it."]}}